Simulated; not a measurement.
{"formula": "Na3Cr2PaTe6", "space_group": "C2/m", "property": "Bader charges", "method": {"name": "r²SCAN+rVV10, with Bader's analysis of the density", "program": "our DFT code", "known_error": "In our tests on over 100 crystals, our DFT code's and VASP's mean charges of an element differed by 0.01 e in the median, and by about 0.3 e at most, in perchlorates, where our DFT code's match a calculation with all the electrons."}, "notes": ["A Bader charge is not an oxidation state: in a salt it's usually smaller, and in an alloy it also counts how the atoms share the space.", "Our own script averages the atoms' charges, and gives any maximum of the density on a bond between two like atoms of a non-metal or metalloid to those atoms.", "Electrons between the atoms, as in an electride, count as an atom's unless the density has a maximum there.", "The values leave out spin–orbit coupling.", "The remaining notes are on the crystal's structure and ground state.", "Few compounds of Pa have been made, so a missing competing phase is likelier than usual.", "A partly filled 5f shell has several states in r²SCAN, and a calculation can end in one that is up to 0.1 eV per atom above the lowest, with another gap and another ranking of the magnetic orders. In our tests, r²SCAN's volumes for metals with moments on uranium, plutonium or americium ran from 6% too small to 15% too large.", "The ground state's moments on protactinium are the spins alone, without the orbital moments that spin–orbit coupling brings. The real moments on protactinium, and their order, may be quite different, and in many such metals they vanish.", "DFT can miss strong correlation in the 5f bands of protactinium, so the real states at the Fermi level may be quite different.", "r²SCAN+rVV10 can give a metal moments that are too large, or that the real one lacks, and can choose the wrong order.", "r²SCAN puts the magnetic metals Cr, Fe and Co too low in energy beside many of their compounds, so this crystal's energy above the hull may be too high."], "caution": "The crystal's structure or ground state is in some doubt; see the notes after the results.", "structure": {"cell": {"a": 7.254, "b": 12.531, "c": 7.815, "beta": 108.01}, "sites": [["Na", "2a", 0, 0, 0], ["Na", "4g", 0, 0.3408, 0], ["Cr", "4h", 0, 0.1677, 0.5], ["Pa", "2d", 0, 0.5, 0.5], ["Te", "4i", 0.2201, 0, 0.7179], ["Te", "8j", 0.2494, 0.3241, 0.7215]], "relaxed_in": "r²SCAN+rVV10", "starting_structure": "a calculated one from the Alexandria database"}, "values": {"mean_charges_e": {"Na": 0.84, "Cr": 1.0, "Pa": 1.9, "Te": -1.07}, "mean_basin_volumes_Å3": {"Na": 10.0, "Cr": 13.6, "Pa": 22.3, "Te": 43.0}}, "ground_state": {"method": "r²SCAN+rVV10", "program": "our DFT code", "energy_above_hull_meV_per_atom": 40, "magnetic_order": "ferromagnetic", "kind_of_order_is_decided_in_this_method": false}, "notes_on_the_results": {"notes": ["The remaining notes are on the crystal's structure and ground state.", "The magnetic order is undecided, since the lowest states are too close to rank with confidence."]}, "run_times": {"this_property": ["Our DFT code, r²SCAN+rVV10 single point with Bader charges (12 atoms, 288 k-points, spin-polarised): 1.9 min on 16 vCPUs (Intel Xeon)."]}}